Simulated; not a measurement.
{"fragment": "Ru(acac)2(CO)2", "formula": "RuC12H14O6", "covered_by": "O*, 10 in the cell, or 5.9 a nm²", "abbreviations": {"acac": "acetylacetonate, C5H7O2"}, "face": "Ru(10-15)", "about": "Part of a network of reactions for the thermal atomic layer deposition of Ru on itself. The slab was cut from the crystal at rev-vdW-DF2's lattice (a = 2.711, c = 4.276 Å), and is 7.2 Å thick, with its lowest 50% of atoms held. It has narrow (0001) terraces, between steps of both close-packed sorts. In rev-vdW-DF2's tests of this slab with Cl, CO and an adatom, a finer k-mesh than the energies' moved an energy of adsorption by up to 0.01 eV (0.6%), a wider cell (where the site was the same) by 0.01 eV (0.6%), and more held layers by 0.13 eV (7.0%), where the percentages are of those energies' mean size.", "method": "Plane-wave PAW DFT in our DFT code. rev-vdW-DF2 made the structures and vibrations, from starts that learned potentials proposed, and r²SCAN+rVV10, optB88-vdW and RPBE are single points on those structures. optB88-vdW is close kin to rev-vdW-DF2, so their agreement shows little. RPBE has no dispersion, so it binds large fragments too weakly, to the slab and to each other. A star marks what is adsorbed. Energies are electronic, with no zero-point energy unless they say so. PET-MAD ran with D3 dispersion. The slab is Ru100, with its lowest 50 atoms held, in a cell of 1.69 nm² by 30 Å, with a dipole correction. Its k-mesh is 2×2 shifted for structures and 2×2 shifted for energies, which are extrapolated from a Gaussian smearing of 0.2 eV. Each energy had a search for lower electronic states. rev-vdW-DF2's also tested for a magnet, and the other methods have spin only where it found one. In a bond or a structure the slab's atoms are marked (s) and the layer's (l), and z is from the slab's highest atom under the layer alone. Atoms count as bonded within 1.22 times the sum of their covalent radii plus 0.1 Å, and hollows of different stacking aren't told apart. Wavenumbers are with the slab held still, so by the reduced mass the stretch of a bond to one of its atoms is too low, by up to about half where that atom is much the lighter. The layer is held still too, so the stretch of a heavy atom's bond to one of its light atoms can be several times too low. The layer's copies are spectators, and whatever the equation names is added to them. Every structure has that same count, which stay whole on the slab but are arranged anew, and its energy is taken against the layer alone, as its own search arranged it, which needn't be the lowest way. What is added can squeeze the spectators into the rest of a small cell, which can cost more than on a wide face at this coverage. Only a metal atom that is added, bare or in a complex, may bond to spectators, and not if one of its ligands is their like. Any other bond to one counts as another species, and so as another step. Whether such a layer would form, or last at a process's temperature, isn't tested here.", "the_layer_alone_in_rev-vdW-DF2": {"copies_by_their_bonds": {"O to 3 Ru": 8, "O to 2 Ru": 2}}, "known_errors": ["Against 9 binding energies of H, O and small molecules on Ru, Rh and Ir, derived from measurements, the mean absolute error was 0.33 eV (29% of the mean size) in rev-vdW-DF2, 0.49 (43%) in r²SCAN+rVV10, 0.33 (29%) in optB88-vdW and 0.29 (25%) in RPBE. In rev-vdW-DF2, all of them were too strong. RPBE's error is mostly that of NH₃ and two alkanes, which it binds too weakly or not at all. In rev-vdW-DF2, 7 differences between them of over 0.2 eV (0.61 on average) were 25% off, and 100% had the right sign. So rev-vdW-DF2 missed our pass mark (0.2 eV and 25%, with differences under 50% off and 85% right in sign). Trends between faces are barely tested. No measured case had a halogen, a precursor or a large ligand, or was on Mo or a compound.", "In all 26 whole reactions that were checked against tabulated enthalpies (of metal halides, carbonyls and RuO₄), all four methods put the way from the gaseous precursor to the film too far uphill, by a mean 1.6 to 1.9 eV a molecule (47% to 57% of the mean size). Their spread doesn't show this error, and how it's shared among the steps is unknown.", "That check is of clean faces. Among spectators only two values were checked, water's binding among O on Ru and CO's barrier to burning among O on Rh (with 0.44 of a layer, against the measured 0.5), and the mean absolute error was 0.18 eV (20% of the mean size) in rev-vdW-DF2, 0.33 (37%) in r²SCAN+rVV10, 0.18 (21%) in optB88-vdW and 0.27 (30%) in RPBE. These are too few for a pass.", "A lower arrangement may exist. A fragment that is no step's reactant has seldom had such a start.", "Of 161 random states and tops on covered faces, a search twice as long from another seed found one lower by over 0.1 eV for 29 (18%), by 1.12 eV at most, and only a higher one for 25. It found one for 1 of the 2 that had none.", "In 14 random cases with no spin in the narrower cells, VASP's r²SCAN+rVV10 gave the saddles' heights over their two ends within 0.008 eV of this program's on average (1.0% of their mean size), and 0.04 eV at worst."], "search": "The learned potential PET-MAD relaxed 56 starts, and then 112 changes to the lowest. The starts brought the free molecule down onto the layer or into a hole in it, or took its poses from the clean face, so a lower form may lie behind a barrier. One more had DFT's state on the clean face, held while the spectators settled. Another learned potential relaxed the lowest again. DFT relaxed 8 of the proposed structures. The given state is from one that PET-MAD relaxed from a like case's state.", "reaction": "Ru(acac)2(CO)2(g) → Ru(acac)2(CO)2*", "its_energy_eV": {"covered": {"rev-vdW-DF2": -2.12, "r²SCAN+rVV10": -2.53, "optB88-vdW": -2.31, "RPBE": 0.47, "range": "3.00 eV, 162% of their mean size (0.41 eV without RPBE)", "signs": "differ, but only by RPBE's"}, "clean": {"rev-vdW-DF2": -3.62, "r²SCAN+rVV10": -4.27, "optB88-vdW": -3.53, "RPBE": -0.35}}, "rise_from_the_clean_face_eV": {"rev-vdW-DF2": 1.5, "r²SCAN+rVV10": 1.74, "optB88-vdW": 1.22, "RPBE": 0.82, "range": "0.92 eV, 70% of their mean size (0.52 eV without RPBE)", "signs": "agree"}, "entrance": "PET-MAD pressed the molecule through the layer onto the slab and lifted it off in several ways, and DFT relaxed only the highest point of the lowest one or two, with the height of its centre held and springs that keep its bonds from stretching far, which can raise it. A point whose layer then moved by over 0.8 Å is passed over, so the easiest way in may be lower. It lay 3.6 Å from the slab, and at -0.56 eV against the free molecule in rev-vdW-DF2. So no clear barrier over the gas was seen, but the potential may hide one further in.", "in_rev-vdW-DF2": {"bonded": "Ru to 1 Ru; O to 1 Ru (×3); C to 2 Ru; C to 1 Ru", "bonded_on_the_clean_face": "Ru to 2 Ru; C to 1 Ru (×3); O to 1 Ru (×3); C to 3 Ru", "bonds_to_the_slab_Å": {"Ru1–Ru(s)": [2.65], "O29–Ru(s)": [2.25], "C30–Ru(s)": [2.13, 2.52], "O31–Ru(s)": [2.26], "C32–Ru(s)": [2.0], "O33–Ru(s)": [2.17]}, "own_bonds_Å": {"C2–C6": 1.5, "Ru1–O7": 2.02, "C6–O7": 1.29, "C6–C8": 1.4, "C8–C10": 1.41, "C10–C11": 1.5, "Ru1–O15": 2.06, "C10–O15": 1.28, "C16–C20": 1.5, "Ru1–O21": 2.1, "C20–O21": 1.27, "C20–C22": 1.42, "C22–C24": 1.38, "C24–C25": 1.49, "Ru1–O29": 2.09, "C24–O29": 1.32, "Ru1–C30": 1.94, "C30–O31": 1.22, "Ru1–C32": 1.96, "C32–O33": 1.23}, "bader_charge_e": -0.58, "bader_charges_e": {"Ru1": 1.32, "C2": 0.01, "C6": 0.72, "O7": -1.06, "C8": -0.04, "C10": 0.75, "C11": 0.01, "O15": -1.08, "C16": 0.02, "C20": 0.8, "O21": -1.08, "C22": -0.02, "C24": 0.65, "C25": 0.02, "O29": -1.09, "C30": 0.58, "O31": -1.08, "C32": 0.58, "O33": -1.1}, "work_function_eV": {"the_layer_alone": 5.87, "with_it": 4.76}, "wavenumbers_cm-1": "11 39 40 43 60 71 80 88 93 99 122 140 148 158 164 165 170 189 200 204 222 243 248 250 255 286 297 313 332 410 420 424 427 449 452 480 499 509 532 542 584 608 626 643 649 669 679 773 776 911 926 935 938 996 1000 1003 1010 1011 1013 1014 1019 1178 1184 1247 1259 1336 1342 1344 1347 1352 1376 1388 1409 1416 1417 1418 1426 1428 1439 1494 1505 1510 1528 1561 1572 2923 2933 2951 2952 2970 3005 3014 3018 3053 3054 3055 3057 3111 3115", "to_the_nearest_spectators_Å": ["H3–O(l) 2.27", "H12–O(l) 2.65", "H27–O(l) 2.70"], "structure_Å": "Ru1 0.00 0.00 2.45; C2 2.08 -3.23 4.36; H3 2.54 -3.70 3.47; H4 2.85 -2.60 4.83; H5 1.76 -4.01 5.06; C6 0.94 -2.37 3.92; O7 1.30 -1.33 3.25; C8 -0.38 -2.73 4.25; H9 -0.52 -3.69 4.73; C10 -1.52 -1.92 4.11; C11 -2.87 -2.43 4.51; H12 -3.42 -2.69 3.59; H13 -3.44 -1.64 5.02; H14 -2.81 -3.32 5.15; O15 -1.51 -0.71 3.66; C16 0.31 2.91 5.71; H17 0.99 3.68 5.33; H18 0.89 2.24 6.35; H19 -0.48 3.41 6.28; C20 -0.24 2.15 4.53; O21 0.50 1.22 4.09; C22 -1.51 2.52 4.01; H23 -2.09 3.23 4.60; C24 -2.08 2.12 2.81; C25 -3.47 2.52 2.47; H26 -3.55 2.81 1.41; H27 -4.12 1.63 2.58; H28 -3.85 3.34 3.09; O29 -1.50 1.35 1.91; C30 1.40 0.88 1.43; O31 2.28 1.72 1.39; C32 -0.75 -1.21 1.10; O33 -1.76 -1.90 1.00; Ru(s) 0.70 -0.49 -0.06; Ru(s) -0.66 2.07 -0.05; Ru(s) 1.97 1.80 -0.85; Ru(s) -2.51 -2.19 -1.02; O(l) 2.31 -4.03 1.24; O(l) -4.60 -3.29 1.29; O(l) -4.68 -0.31 0.78"}, "doubts": ["Some of these results are doubtful; see the notes after them."], "notes_on_the_results": {"doubts": ["In rev-vdW-DF2 1 of 5 starts of Ru(acac)2(CO)2* on the clean face didn't stay as they were. The lowest of those became Ru(acac)2(CO)* + CO*, 0.40 eV below the given state, which may be short-lived."]}, "run_times": ["a search for a fragment's layers with the learned potential PET-MAD (140 atoms): 4,876 s on 16 vCPUs (AMD EPYC).", "anneals by molecular dynamics, and relaxations with a learned potential, and not DFT (110 atoms): 48 s on one shared H100.", "relaxations with a learned potential, and not DFT, 2 runs (110 to 143 atoms): 1 to 2 s each on one shared H100.", "rev-vdW-DF2 relaxation of a slab in our DFT code, 13 runs (110 to 143 atoms): 116 to 2,854 s each on 16 vCPUs (AMD EPYC, AMD EPYC 9755, Intel Xeon).", "rev-vdW-DF2 single point on a slab in our DFT code, with a search for lower electronic states, 5 runs (110 to 143 atoms): 52 to 1,154 s each on 16 vCPUs (AMD EPYC, Intel Xeon).", "a search for a fragment's poses with the learned potential PET-MAD (133 atoms): 3,093 s on 16 vCPUs (AMD EPYC).", "a search for a fragment's poses among spectators with the learned potential PET-MAD (143 atoms): 1,763 s on 16 vCPUs (AMD EPYC).", "a search for spectators' places around a held fragment with the learned potential PET-MAD (143 atoms): 206 s on 16 vCPUs (Intel Xeon).", "r²SCAN+rVV10 single point on a slab in our DFT code, with a search for lower electronic states, 3 runs (110 to 143 atoms): 451 to 994 s each on 16 vCPUs (AMD EPYC, AMD EPYC 9755, Intel Xeon).", "optB88-vdW single point on a slab in our DFT code, with a search for lower electronic states, 3 runs (110 to 143 atoms): 102 to 517 s each on 16 vCPUs (AMD EPYC, AMD EPYC 9755, Intel Xeon).", "RPBE single point on a slab in our DFT code, with a search for lower electronic states, 3 runs (110 to 143 atoms): 84 to 211 s each on 16 vCPUs (AMD EPYC, AMD EPYC 9755, Intel Xeon).", "rev-vdW-DF2 force constants of an adsorbate by finite differences in our DFT code, 6 runs (143 atoms): 3,389 to 4,591 s each on 16 vCPUs (AMD EPYC 9755).", "rev-vdW-DF2 relaxation with a molecule's height held in our DFT code, with the learned potential PET-MAD choosing the steps, 2 runs (143 atoms): 723 to 1,035 s each on 16 vCPUs (AMD EPYC, Intel Xeon)."]}